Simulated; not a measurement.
{"formula": "Cs3TlO3", "space_group": "C2/m", "property": "effective masses", "method": {"name": "r²SCAN+rVV10 without spin–orbit coupling or phonons, as the bare bands' conductivity masses, averaged over each edge's carriers at 300 K", "program": "The DFT code and BoltzTraP2 26.3.1", "known_error": "We have no test on bands as narrow as its holes', whose masses depend strongly on the functional, and whose real carriers often hop as small polarons, while in our tests the electrons' masses of 12 semiconductors were 8% off HSE06's."}, "notes": ["A carrier's mass is the harmonic mean over directions.", "The distance to the next band is the least at one k-point, among the states within 0.1 eV of the edge.", "Coordinates of k are in the reciprocal axes of the conventional cell.", "The remaining notes are on the crystal's structure and ground state.", "The gap in r²SCAN+rVV10 is typically 20 to 30% too narrow, by our tests."], "caution": "The crystal's structure or ground state is in some doubt; see the notes after the results.", "values": {"electron_mass_mₑ": 0.53, "electron_masses_by_direction_mₑ": {"at 11° from [101]": 0.45, "along b": 0.5, "at 6° from [10−1]": 0.69}, "electron_density_of_states_mass_mₑ": 0.52, "effective_density_of_conduction_states_at_300_K_per_cm3": 9.3e+18, "conduction_bottom_at": "Γ", "distance_to_the_next_conduction_band_eV": 1.33, "hole_mass_mₑ": 5.5, "hole_masses_by_direction_mₑ": {"at 3° from a": 3.8, "at 3° from the normal to the ab plane": 6.4, "along b": 8.2}, "hole_density_of_states_mass_mₑ": 6.6, "effective_density_of_valence_states_at_300_K_per_cm3": 4.3e+20, "valence_top_at": "zone-boundary point k = (0, 1, 0.5)", "distance_to_the_next_valence_band_eV": 0.0}, "structure": {"cell": {"a": 8.021, "b": 12.242, "c": 7.321, "beta": 101.96}, "sites": [["Cs", "4g", 0, 0.1924, 0], ["Cs", "4h", 0, 0.2578, 0.5], ["Cs", "4i", 0.3667, 0, 0.1569], ["Tl", "4i", 0.1812, 0, 0.6515], ["O", "4i", 0.096, 0, 0.3419], ["O", "8j", 0.1978, 0.3558, 0.2243]], "relaxed_in": "r²SCAN+rVV10", "starting_structure": "a calculated one from the Materials Project"}, "ground_state": {"method": "r²SCAN+rVV10", "program": "dft", "energy_above_hull_meV_per_atom": 10, "magnetic_order": "none"}, "notes_on_the_results": {"notes": ["The remaining notes are on the crystal's structure and ground state.", "The crystal lies 10 meV per atom above another structure of this formula, one from the Materials Project in space group P2_1/c."]}, "run_times": {"this_property": ["r²SCAN+rVV10 single point with band energies, 5 runs (14 atoms, 30 k-points): from 6 s (bands at 48 k-points) to 59 s (bands at 298 k-points) on 16 vCPUs, summing to 2.5 min.", "r²SCAN+rVV10 single point with band energies (14 atoms, 30 k-points, bands at 13 k-points): 25 s on 4 vCPUs (Intel Xeon).", "BoltzTraP2, band interpolation and Boltzmann transport (14 atoms, 9 bands, 584 irreducible k-points): 28 s on 4 vCPUs (AMD EPYC).", "Together these used 43 vCPU-minutes."]}}